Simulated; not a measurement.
{"material": "amorphous SiO₂/largely crystalline HfO₂ with an oxide layer of 75% Nb and 25% Zr", "family": "dipole layers between amorphous silica and largely crystalline hafnia", "design": {"dopant": "Nb", "codopant": "Zr", "share": 25}, "added_cations_1e14_per_cm2": {"Nb": 5.44, "Zr": 1.81}, "method": "Learned potentials made this structure. NEP89 quenched the two films, and PET-MAD relaxed them, and then, with every mass set to 25 u, melted the middle of the stack at 5000 K, held it at 3200 K for 4.5 ps, cooled it to 1400 K in 9 ps and then to 100 K, and relaxed it. r²SCAN at 500 eV (PAW, Γ point, dipole correction) then relaxed it for up to 12 steps, towards 0.12 eV/Å. Atoms tagged 0 stayed where the potentials put them, and those tagged 2 moved as one body. The undoped stacks' and crystalline oxides' values were calculated beforehand in the DFT code, with the same PAW files. A threshold shift is the vacuum step of a blank, which is the same stack with a layer of HfO₂, less this stack's.", "check_against_measurements": "This method missed its check: for six elements, differences between mean shifts were 0.32 V off, where 0.25 was allowed and predicting no change gives 0.44. That supports a large change's direction, and not its size. The other quantities are unchecked. No measured shift was compared for Nb. No measured shift was compared for Zr.", "limits": "There is no silicon channel, gate metal or fixed charge, and the layer was put at the interface by hand. The potentials have no explicit long-range electrostatics. PET-MAD's energies favour large dipoles more than r²SCAN's do, so it probably exaggerates differences between layers. The slab's free faces can set its gap. The melt's height is fixed by an assumed volume for each oxide, which the added thickness mostly repeats.", "note": "This is one small glass. Its step scatters from glass to glass by 0.6 to 1.2 V, depending on the layer, so only the mean of many is a prediction. A state's shares are as the DFT code divides it among the atoms, and another division would give other shares.", "zero_of_the_shifts": "The blank only adds HfO₂ to HfO₂, which should shift nothing, yet its vacuum step lies 0.26 ± 0.05 V from that of the stack with no layer, for an unknown cause. So the zero of these shifts is unsure by about that much, and those from the blank were mostly more negative than the measured ones. This layer's mean shift is negative from the blank and positive from the stack with no layer, so the calculation doesn't show which way it moves a threshold.", "threshold_shift_of_all_cells_V": {"mean": -0.156, "standard_error": 0.06, "cells": 126, "mean_from_the_stack_with_no_layer": 0.112}, "r2SCAN": {"vacuum_step_hafnia_less_silica_eV": -1.281, "slab_gap_eV": 3.28, "highest_filled_state_shares": {"O": 0.95, "Si": 0.0, "Hf": 0.05, "Nb": 0.0, "Zr": 0.0}, "lowest_empty_state_shares": {"O": 0.31, "Si": 0.02, "Hf": 0.01, "Nb": 0.65, "Zr": 0.01}, "threshold_shift_V": -0.379, "largest_force_left_eV_per_angstrom": 0.079, "dopants": {"Nb": {"effective_coordination_number": 4.75, "oxygen_bond_angstrom": 1.925, "share_of_its_oxygens_on_Si": 0.32, "share_of_its_oxygens_on_Hf": 0.44}, "Zr": {"effective_coordination_number": 4.62, "oxygen_bond_angstrom": 2.032, "share_of_its_oxygens_on_Si": 0.4, "share_of_its_oxygens_on_Hf": 0.4}}, "Si_O_Si_bridges": 42, "oxygens_on_one_Si": 12, "O_O_bonds": 0}, "structure_from_the_learned_potentials": {"cell_angstrom": [10.5, 10.5, 30.0], "elements": "O O O O O O Si O O O O Si O Si O O O O O O Si Si O O O Si O O Si Si O O Si O O O Si Si O O O Si O Si O Si O O O O O Si Si Si O O Si Si O Si O Si O Si O O O Si O O O Si O Hf Hf O O Hf O Hf Hf O O Hf O O Hf O O O O O Hf Hf Hf O O O O O O Hf O Hf O O O Hf O Hf O Hf Hf Hf O O Hf O O O O O O Hf O O O O O O O O Hf O O O Hf Hf O O Hf Hf O O Nb O O Zr Nb O O O Zr O Nb O O O Nb Nb O O O O O O O O Nb O O", "tags": "011100101001001010101011100101000010110010110100011001110010010011011101122211221122222221111111222122221222111221111121211112221121122121222111111111111111111111111111111", "positions_angstrom": [[5.513, 0.102, 5.731], [10.158, 0.738, 10.243], [1.597, 5.565, 16.563], [6.45, 6.964, 10.258], [1.048, 9.253, 6.495], [4.401, 6.578, 8.62], [4.336, 3.627, 9.87], [0.268, 1.223, 5.69], [4.379, 5.752, 16.176], [9.171, 1.807, 7.676], [7.974, 6.078, 5.562], [7.984, 1.898, 13.38], [6.774, 4.021, 6.54], [9.333, 6.546, 8.304], [0.556, 0.341, 12.804], [2.059, 8.61, 8.809], [8.061, 8.636, 11.395], [5.366, 3.629, 8.622], [9.188, 6.716, 9.903], [2.837, 3.448, 9.182], [5.172, 7.641, 9.544], [8.251, 4.642, 6.341], [0.162, 5.828, 12.764], [8.052, 5.897, 12.031], [8.99, 3.248, 13.294], [6.03, 10.327, 8.746], [4.247, 4.987, 6.578], [6.494, 0.023, 10.304], [10.263, 1.562, 8.829], [2.442, 8.625, 10.367], [8.074, 7.434, 7.749], [4.642, 2.486, 6.323], [9.298, 1.867, 6.056], [9.106, 3.44, 5.619], [6.52, 2.491, 13.051], [2.879, 0.58, 6.23], [7.201, 10.001, 11.717], [1.453, 6.07, 11.821], [4.71, 0.629, 8.205], [7.489, 8.835, 5.635], [4.384, 3.927, 13.177], [4.408, 0.924, 6.615], [1.515, 7.534, 11.142], [4.959, 2.506, 12.612], [7.22, 0.104, 7.692], [4.251, 5.326, 12.366], [5.75, 8.758, 8.508], [9.016, 5.047, 7.73], [2.831, 7.26, 6.674], [1.602, 2.219, 11.223], [2.083, 10.115, 10.869], [1.318, 0.357, 6.611], [1.547, 7.996, 7.401], [1.494, 3.418, 10.107], [7.135, 4.857, 18.483], [1.348, 4.889, 10.73], [7.268, 7.373, 6.316], [4.265, 6.544, 6.998], [2.787, 5.918, 12.718], [5.257, 3.793, 7.009], [1.049, 0.831, 8.148], [5.147, 7.158, 16.411], [5.643, 7.14, 6.355], [7.098, 10.354, 6.08], [4.342, 4.995, 10.773], [4.038, 8.286, 10.544], [0.276, 7.023, 7.684], [0.962, 0.713, 11.268], [5.385, 6.384, 12.794], [0.193, 3.085, 9.228], [8.124, 0.929, 5.418], [7.938, 7.08, 10.902], [3.617, 4.796, 18.721], [0.351, 1.864, 24.151], [0.352, 7.119, 24.149], [5.604, 3.017, 24.573], [6.717, 6.622, 16.286], [3.311, 4.214, 16.964], [9.105, 8.268, 24.574], [9.102, 9.704, 23.045], [9.179, 8.614, 19.048], [7.264, 1.4, 17.907], [2.096, 8.266, 24.575], [7.351, 7.12, 24.154], [7.351, 0.615, 22.565], [3.85, 0.614, 22.563], [2.101, 4.453, 23.052], [5.602, 8.268, 24.582], [9.102, 5.826, 24.523], [9.119, 4.642, 20.987], [5.513, 1.696, 19.755], [5.554, 4.506, 20.969], [5.187, 1.385, 17.616], [2.186, 8.88, 19.117], [7.332, 0.74, 20.257], [8.679, 6.948, 19.959], [7.355, 3.341, 22.758], [3.851, 5.866, 22.567], [0.354, 5.857, 22.57], [7.236, 9.447, 19.196], [0.353, 3.332, 22.76], [3.851, 7.117, 24.154], [5.598, 0.577, 24.519], [2.1, 9.702, 23.044], [5.188, 8.017, 15.002], [0.351, 8.581, 22.751], [2.104, 5.824, 24.524], [5.603, 4.457, 23.048], [0.195, 0.707, 15.612], [3.697, 0.979, 20.531], [0.07, 4.831, 18.66], [5.601, 9.705, 23.05], [9.105, 4.455, 23.052], [7.328, 5.448, 20.356], [5.86, 6.893, 20.267], [1.073, 0.168, 18.614], [0.322, 1.009, 20.486], [5.517, 9.991, 21.011], [2.099, 3.014, 24.581], [8.181, 0.693, 12.289], [3.852, 3.34, 22.763], [9.357, 9.841, 20.71], [2.042, 2.052, 20.513], [3.955, 5.706, 20.435], [5.314, 0.268, 16.038], [9.1, 0.574, 24.518], [3.852, 8.588, 22.765], [0.351, 0.607, 22.566], [5.238, 3.238, 16.71], [9.002, 1.814, 20.307], [7.35, 5.867, 22.57], [3.22, 2.067, 17.764], [5.378, 8.617, 19.507], [9.102, 3.016, 24.578], [5.6, 5.826, 24.522], [3.483, 7.645, 19.954], [7.352, 1.871, 24.147], [0.172, 5.821, 20.353], [7.35, 8.588, 22.763], [2.1, 0.572, 24.516], [3.85, 1.867, 24.148], [10.41, 4.124, 16.882], [3.933, 10.216, 18.892], [9.074, 10.049, 17.428], [0.66, 7.205, 16.285], [2.852, 9.364, 13.708], [4.229, 1.286, 13.334], [6.846, 4.494, 16.621], [1.252, 10.013, 14.37], [4.752, 2.494, 10.979], [10.258, 2.113, 17.633], [4.876, 8.054, 17.657], [4.683, 10.088, 14.27], [6.127, 9.65, 12.893], [9.078, 5.167, 13.559], [0.476, 8.35, 14.722], [8.312, 7.356, 14.019], [8.089, 1.237, 14.881], [1.555, 1.269, 17.023], [6.646, 6.8, 14.184], [9.863, 5.439, 15.29], [1.594, 3.117, 16.263], [7.188, 4.98, 14.465], [9.722, 7.421, 17.341], [2.114, 9.979, 20.903], [8.512, 3.422, 16.432], [2.035, 5.114, 20.911], [0.591, 7.785, 19.674], [8.769, 1.188, 16.705], [1.867, 8.276, 17.171], [2.547, 0.243, 15.777]]}, "structure_after_r2SCAN": {"cell_angstrom": [10.5, 10.5, 30.0], "elements": "O O O O O O Si O O O O Si O Si O O O O O O Si Si O O O Si O O Si Si O O Si O O O Si Si O O O Si O Si O Si O O O O O Si Si Si O O Si Si O Si O Si O Si O O O Si O O O Si O Hf Hf O O Hf O Hf Hf O O Hf O O Hf O O O O O Hf Hf Hf O O O O O O Hf O Hf O O O Hf O Hf O Hf Hf Hf O O Hf O O O O O O Hf O O O O O O O O Hf O O O Hf Hf O O Hf Hf O O Nb O O Zr Nb O O O Zr O Nb O O O Nb Nb O O O O O O O O Nb O O", "tags": "011100101001001010101011100101000010110010110100011001110010010011011101122211221122222221111111222122221222111221111121211112221121122121222111111111111111111111111111111", "positions_angstrom": [[5.513, 0.102, 5.731], [10.144, 0.752, 10.241], [1.338, 5.632, 16.466], [6.424, 6.993, 10.239], [1.048, 9.253, 6.495], [4.401, 6.578, 8.62], [4.321, 3.64, 9.852], [0.268, 1.223, 5.69], [4.179, 5.737, 15.975], [9.171, 1.807, 7.676], [7.974, 6.078, 5.562], [7.884, 1.944, 13.309], [6.774, 4.021, 6.54], [9.333, 6.546, 8.304], [0.494, 0.425, 12.785], [2.059, 8.61, 8.809], [8.054, 8.68, 11.35], [5.366, 3.629, 8.622], [9.177, 6.736, 9.898], [2.837, 3.448, 9.182], [5.139, 7.661, 9.54], [8.251, 4.642, 6.341], [0.064, 5.831, 12.705], [7.959, 5.945, 11.98], [8.904, 3.268, 13.237], [6.03, 10.327, 8.746], [4.247, 4.987, 6.578], [6.463, 0.049, 10.297], [10.263, 1.562, 8.829], [2.408, 8.647, 10.372], [8.074, 7.434, 7.749], [4.642, 2.486, 6.323], [9.298, 1.867, 6.056], [9.106, 3.44, 5.619], [6.444, 2.552, 12.952], [2.879, 0.58, 6.23], [7.169, 10.021, 11.697], [1.367, 6.09, 11.779], [4.71, 0.629, 8.205], [7.489, 8.835, 5.635], [4.301, 3.955, 13.14], [4.408, 0.924, 6.615], [1.455, 7.569, 11.132], [4.877, 2.541, 12.569], [7.22, 0.104, 7.692], [4.166, 5.35, 12.327], [5.75, 8.758, 8.508], [9.016, 5.047, 7.73], [2.831, 7.26, 6.674], [1.584, 2.262, 11.214], [2.059, 10.142, 10.874], [1.318, 0.357, 6.611], [1.547, 7.996, 7.401], [1.481, 3.445, 10.08], [6.696, 4.848, 18.335], [1.307, 4.929, 10.664], [7.268, 7.373, 6.316], [4.265, 6.544, 6.998], [2.695, 5.919, 12.681], [5.257, 3.793, 7.009], [1.049, 0.831, 8.148], [4.9, 7.158, 16.263], [5.643, 7.14, 6.355], [7.098, 10.354, 6.08], [4.302, 5.01, 10.744], [4.006, 8.301, 10.543], [0.276, 7.023, 7.684], [0.949, 0.755, 11.26], [5.284, 6.432, 12.723], [0.19, 3.09, 9.2], [8.124, 0.929, 5.418], [7.91, 7.132, 10.856], [3.282, 4.886, 18.535], [-0.096, 1.94, 23.993], [-0.095, 7.195, 23.991], [5.157, 3.094, 24.415], [6.484, 6.641, 16.189], [3.025, 4.259, 16.796], [8.658, 8.345, 24.416], [8.655, 9.78, 22.887], [8.752, 8.648, 18.892], [6.952, 1.51, 17.783], [1.65, 8.343, 24.417], [6.904, 7.197, 23.996], [6.904, 0.691, 22.407], [3.404, 0.691, 22.405], [1.655, 4.529, 22.894], [5.155, 8.344, 24.424], [8.655, 5.903, 24.365], [8.68, 4.717, 20.83], [5.144, 1.715, 19.601], [5.105, 4.554, 20.815], [4.88, 1.431, 17.492], [1.764, 8.93, 18.993], [6.973, 0.763, 20.13], [8.221, 6.978, 19.746], [6.908, 3.417, 22.6], [3.405, 5.942, 22.409], [-0.092, 5.934, 22.412], [6.808, 9.494, 19.022], [-0.094, 3.408, 22.602], [3.404, 7.193, 23.996], [5.152, 0.653, 24.361], [1.654, 9.778, 22.886], [5.022, 8.052, 14.887], [-0.096, 8.658, 22.593], [1.657, 5.901, 24.366], [5.156, 4.534, 22.89], [-0.046, 0.687, 15.575], [3.299, 1.027, 20.36], [-0.3, 4.941, 18.521], [5.154, 9.782, 22.892], [8.658, 4.532, 22.894], [6.878, 5.485, 20.196], [5.429, 6.939, 20.126], [0.71, 0.229, 18.482], [-0.071, 1.076, 20.339], [5.076, 10.036, 20.856], [1.653, 3.09, 24.423], [8.131, 0.728, 12.253], [3.405, 3.416, 22.605], [8.88, 9.914, 20.558], [1.633, 2.11, 20.365], [3.518, 5.766, 20.28], [5.103, 0.239, 15.973], [8.654, 0.65, 24.36], [3.406, 8.665, 22.607], [-0.096, 0.684, 22.408], [4.92, 3.226, 16.514], [8.609, 1.879, 20.159], [6.904, 5.943, 22.412], [2.925, 2.148, 17.73], [4.965, 8.66, 19.354], [8.655, 3.092, 24.42], [5.153, 5.902, 24.364], [3.061, 7.698, 19.803], [6.905, 1.947, 23.989], [-0.27, 5.905, 20.222], [6.904, 8.665, 22.605], [1.653, 0.648, 24.358], [3.404, 1.943, 23.99], [10.136, 4.181, 16.778], [3.521, 10.23, 18.736], [8.726, 10.121, 17.341], [0.341, 7.248, 16.154], [2.715, 9.404, 13.723], [4.151, 1.32, 13.288], [6.522, 4.502, 16.462], [1.088, 10.041, 14.348], [4.701, 2.499, 10.945], [9.969, 2.194, 17.547], [4.541, 8.018, 17.508], [4.575, 10.098, 14.182], [6.084, 9.643, 12.851], [8.944, 5.19, 13.466], [0.28, 8.371, 14.573], [8.199, 7.442, 13.954], [7.874, 1.292, 14.807], [1.285, 1.334, 16.95], [6.534, 6.888, 14.108], [9.654, 5.512, 15.205], [1.31, 3.162, 16.144], [7.058, 5.054, 14.354], [9.386, 7.503, 17.183], [1.686, 10.052, 20.757], [8.237, 3.499, 16.322], [1.598, 5.175, 20.745], [0.147, 7.871, 19.562], [8.478, 1.272, 16.638], [1.518, 8.357, 17.043], [2.331, 0.35, 15.731]]}, "run_times": ["melt and quench of 2 cells with the learned potential PET-MAD, 64 runs (171 atoms): 4,089 to 6,558 s each on 4 vCPUs (AMD EPYC).", "r²SCAN relaxation, 128 runs (171 atoms): 105 to 1,025 s each on 16 vCPUs (AMD EPYC, Intel Xeon).", "HSE06 single point, 4 runs (171 atoms): 503 to 756 s each on 16 vCPUs (AMD EPYC)."]}